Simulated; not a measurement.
{"formula": "BiOF", "space_group": "P4/nmm", "property": "electronic permittivity and Born charges", "method": {"name": "HSE06 perturbation theory, with the ions held, on the structure from r²SCAN", "program": "dft", "known_error": "In our tests of HSE06 on 19 crystals without moments, the electronic permittivity was typically 2% from the measured one, and at worst 35% too low."}, "notes": ["The indices and the reflectance, at normal incidence, hold well below the gap and above the vibrations, and the polarisability is by Clausius and Mossotti's relation. A single permittivity is a mean over directions, and the single index and the reflectance follow from the mean electronic permittivity. The principal indices are listed lowest first, and the birefringence is their spread.", "Tensors have x along a and y in the plane of a and b, and a Born tensor is that of the atom at its site's listed position, with a row for each direction of the field.", "The structure's stability wasn't tested in HSE06.", "The values leave out spin–orbit coupling.", "The remaining notes are on the crystal's structure and ground state.", "With spin–orbit coupling a gap in r²SCAN is usually too narrow, so it needn't be nearer the real one than the gap without."], "values": {"electronic_permittivity": 4.36, "refractive_index": 2.09, "principal_refractive_indices": [1.955, 2.152, 2.152], "birefringence": 0.197, "reflectance_below_the_gap": 0.124, "electronic_polarisability_Å3_per_formula_unit": 5.49, "electronic_permittivity_tensor": [[4.63, 0, 0], [0, 4.63, 0], [0, 0, 3.82]], "born_charges_e": [{"site": "Bi", "mean": 4.32, "tensor": [[4.66, 0, 0], [0, 4.66, 0], [0, 0, 3.65]]}, {"site": "O", "mean": -2.55, "tensor": [[-2.91, 0, 0], [0, -2.91, 0], [0, 0, -1.84]]}, {"site": "F", "mean": -1.77, "tensor": [[-1.75, 0, 0], [0, -1.75, 0], [0, 0, -1.81]]}]}, "measured": ["Measured: refractive index 2.213 (zavaritskite, at 589 nm)."], "structure": {"origin_choice": 2, "cell": {"a": 3.741, "c": 6.217}, "sites": [["Bi", "2c", 0.25, 0.25, 0.2077], ["O", "2a", 0.75, 0.25, 0], ["F", "2c", 0.25, 0.25, 0.6531]], "relaxed_in": "r²SCAN", "starting_structure": "a measured one from the Crystallography Open Database"}, "ground_state": {"method": "r²SCAN", "program": "dft", "energy_above_hull_meV_per_atom": 0, "magnetic_order": "none"}, "notes_on_the_results": {"notes": ["The remaining notes are on the crystal's structure and ground state.", "Without spin–orbit coupling, a wide gap in r²SCAN of an oxide of Bi is typically within about 10% of the measured edge of absorption."]}, "run_times": {"this_property": ["HSE06 single point (6 atoms, 36 k-points): 10 s on 16 vCPUs (AMD EPYC).", "HSE06 DFPT permittivity and Born charges with their ground state (6 atoms, 36 k-points, 144-point k-mesh for the field's response in a reduced basis, 32-point k-mesh for the exact exchange in that response): 5.1 min on 16 vCPUs (AMD EPYC).", "Together these used 84 vCPU-minutes."]}}